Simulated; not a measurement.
{"material": "amorphous SiO₂/largely crystalline HfO₂ with an oxide layer of 75% La and 25% Ac", "family": "dipole layers between amorphous silica and largely crystalline hafnia", "design": {"dopant": "Ac", "codopant": "La", "share": 75}, "added_cations_1e14_per_cm2": {"Ac": 1.81, "La": 5.44}, "method": "Learned potentials made this structure. NEP89 quenched the two films, and PET-MAD relaxed them, and then, with every mass set to 25 u, melted the middle of the stack at 5000 K, held it at 3200 K for 4.5 ps, cooled it to 1400 K in 9 ps and then to 100 K, and relaxed it. r²SCAN at 500 eV (PAW, Γ point, dipole correction) then relaxed it for up to 12 steps, towards 0.12 eV/Å. Atoms tagged 0 stayed where the potentials put them, and those tagged 2 moved as one body. The undoped stacks' and crystalline oxides' values were calculated beforehand in the DFT code, with the same PAW files. A threshold shift is the vacuum step of a blank, which is the same stack with a layer of HfO₂, less this stack's.", "check_against_measurements": "This method missed its check: for six elements, differences between mean shifts were 0.32 V off, where 0.25 was allowed and predicting no change gives 0.44. That supports a large change's direction, and not its size. The other quantities are unchecked. No measured shift was compared for Ac.", "limits": "There is no silicon channel, gate metal or fixed charge, and the layer was put at the interface by hand. The potentials have no explicit long-range electrostatics. PET-MAD's energies favour large dipoles more than r²SCAN's do, so it probably exaggerates differences between layers. The slab's free faces can set its gap. The melt's height is fixed by an assumed volume for each oxide, which the added thickness mostly repeats.", "note": "This is one small glass. Its step scatters from glass to glass by 0.6 to 1.2 V, depending on the layer, so only the mean of many is a prediction. A state's shares are as the DFT code divides it among the atoms, and another division would give other shares.", "zero_of_the_shifts": "The blank only adds HfO₂ to HfO₂, which should shift nothing, yet its vacuum step lies 0.26 ± 0.05 V from that of the stack with no layer, for an unknown cause. So the zero of these shifts is unsure by about that much, and those from the blank were mostly more negative than the measured ones.", "threshold_shift_of_all_cells_V": {"mean": -0.598, "standard_error": 0.068, "cells": 128, "mean_from_the_stack_with_no_layer": -0.333}, "r2SCAN": {"vacuum_step_hafnia_less_silica_eV": -2.04, "slab_gap_eV": 3.644, "highest_filled_state_shares": {"Si": 0.01, "O": 0.91, "Hf": 0.01, "La": 0.04, "Ac": 0.03}, "lowest_empty_state_shares": {"Si": 0.0, "O": 0.42, "Hf": 0.58, "La": 0.0, "Ac": 0.0}, "threshold_shift_V": 0.5, "largest_force_left_eV_per_angstrom": 0.098, "dopants": {"Ac": {"effective_coordination_number": 5.87, "oxygen_bond_angstrom": 2.532, "share_of_its_oxygens_on_Si": 0.38, "share_of_its_oxygens_on_Hf": 0.69}, "La": {"effective_coordination_number": 5.22, "oxygen_bond_angstrom": 2.42, "share_of_its_oxygens_on_Si": 0.52, "share_of_its_oxygens_on_Hf": 0.38}}, "Si_O_Si_bridges": 40, "oxygens_on_one_Si": 16, "O_O_bonds": 0}, "structure_from_the_learned_potentials": {"cell_angstrom": [10.5, 10.5, 30.0], "elements": "Si O Si O O O O Si Si Si O Si Si O O O O O Si O O O Si Si O O Si O O Si Si O Si O O O O O Si O O Si O O O O O Si Si O O O O Si Si O O O O O O Si Si O O O O Si O Si O O O Hf Hf O Hf Hf O Hf Hf O O O O O O O O O Hf Hf Hf O O O O O O O Hf Hf Hf Hf O O O O Hf O O O Hf O O Hf O O O O O Hf O O O O O Hf O O O O Hf O Hf Hf Hf Hf O O O O O Hf O La O Ac La La O O La O O La O O O O O La Ac O", "tags": "11111001000011011001110101010110000100111000010100101100000111001011101122211121121121111122211112121112121211111212221211212212111211111211122111111111111111111111", "positions_angstrom": [[6.32, 6.914, 9.784], [0.411, 0.12, 12.402], [2.282, 6.113, 12.227], [2.38, 9.632, 18.756], [7.288, 0.326, 10.155], [4.228, 0.771, 6.244], [3.615, 0.023, 8.599], [10.432, 6.87, 10.356], [8.544, 1.323, 6.36], [1.654, 8.799, 6.865], [7.317, 7.693, 6.342], [6.32, 3.353, 6.397], [7.978, 5.626, 11.655], [6.117, 2.57, 10.806], [10.498, 6.438, 8.786], [6.493, 5.999, 11.12], [8.916, 6.64, 10.798], [3.289, 8.769, 6.696], [4.272, 9.977, 7.214], [6.819, 8.395, 10.072], [8.488, 4.123, 11.572], [8.058, 6.089, 13.21], [1.027, 1.058, 6.076], [5.37, 2.993, 9.401], [3.034, 5.487, 8.261], [3.865, 2.491, 9.806], [7.544, 6.204, 6.984], [0.327, 8.395, 10.746], [8.376, 9.32, 8.225], [2.323, 2.558, 10.331], [5.698, 2.286, 12.378], [3.107, 3.1, 7.371], [0.102, 6.146, 7.206], [7.594, 2.522, 5.812], [7.888, 10.376, 5.945], [6.982, 1.641, 13.215], [9.104, 5.886, 6.677], [1.35, 9.315, 8.406], [7.092, 0.998, 14.727], [9.87, 0.163, 10.014], [0.84, 5.986, 11.386], [2.081, 4.222, 7.906], [1.308, 1.248, 7.681], [0.946, 4.78, 6.898], [2.177, 1.953, 5.298], [6.486, 2.088, 15.821], [8.712, 1.345, 8.005], [7.088, 9.533, 11.128], [7.343, 9.203, 6.945], [6.665, 4.953, 6.404], [4.417, 1.284, 12.646], [1.139, 9.95, 5.818], [6.079, 9.367, 12.343], [3.972, 5.656, 9.576], [8.544, 0.18, 9.129], [5.803, 9.532, 7.336], [6.145, 2.661, 7.875], [0.892, 7.412, 6.556], [7.179, 6.339, 8.563], [5.239, 3.623, 13.21], [1.532, 3.593, 9.321], [8.58, 6.856, 17.294], [2.012, 0.276, 8.793], [4.918, 3.121, 5.56], [3.305, 5.542, 11.056], [10.025, 1.533, 5.716], [1.848, 0.993, 10.203], [10.134, 9.736, 11.319], [5.174, 4.589, 9.347], [3.613, 2.255, 6.07], [4.736, 7.069, 9.458], [8.594, 9.359, 11.841], [2.235, 9.664, 22.853], [9.241, 7.992, 23.984], [0.502, 5.556, 22.375], [0.54, 6.282, 20.479], [9.299, 2.681, 21.876], [0.244, 0.097, 14.394], [9.251, 4.566, 22.881], [3.996, 5.255, 18.504], [5.695, 7.793, 20.148], [7.492, 6.747, 24.112], [5.602, 4.118, 19.171], [5.754, 9.655, 19.03], [5.739, 1.6, 23.558], [3.453, 8.815, 15.879], [3.959, 8.848, 20.577], [0.385, 8.883, 20.166], [2.459, 0.519, 14.712], [4.134, 0.956, 17.619], [3.982, 0.265, 23.391], [7.483, 0.264, 23.402], [5.739, 8.001, 23.977], [2.305, 1.461, 20.04], [3.992, 3.589, 21.422], [1.972, 2.95, 11.844], [0.246, 1.105, 21.504], [3.994, 9.187, 24.694], [5.662, 1.596, 19.731], [9.242, 1.596, 23.574], [0.691, 0.356, 19.442], [2.428, 10.39, 16.68], [3.987, 0.253, 19.663], [4.002, 5.559, 22.374], [3.973, 6.241, 20.459], [2.241, 1.6, 23.556], [7.54, 3.643, 21.198], [2.23, 7.093, 22.177], [7.657, 4.387, 19.125], [4.152, 1.053, 21.596], [7.477, 2.553, 18.199], [2.281, 6.68, 18.395], [2.246, 2.653, 21.744], [5.752, 4.573, 22.871], [7.62, 8.913, 20.55], [0.481, 0.262, 23.401], [5.732, 7.092, 22.171], [3.991, 6.745, 24.114], [6.23, 10.127, 14.923], [0.487, 9.182, 24.702], [9.62, 3.919, 19.105], [7.383, 0.265, 19.717], [7.481, 9.185, 24.702], [4.559, 4.114, 16.865], [2.251, 4.57, 22.872], [0.492, 6.741, 24.12], [7.59, 1.161, 21.533], [7.507, 5.557, 22.373], [0.506, 3.626, 21.396], [1.002, 1.155, 17.614], [1.945, 5.151, 13.527], [5.74, 9.665, 22.842], [5.507, 2.513, 17.676], [9.2, 0.534, 19.09], [0.772, 5.089, 18.643], [9.227, 7.688, 20.152], [5.696, 2.637, 21.732], [2.238, 7.996, 23.982], [7.79, 8.094, 17.964], [0.754, 9.48, 16.087], [7.539, 6.192, 20.35], [9.244, 7.089, 22.176], [9.235, 9.66, 22.856], [2.242, 7.751, 20.093], [0.591, 4.773, 16.736], [4.042, 9.512, 13.463], [0.494, 2.164, 14.518], [6.688, 4.8, 14.859], [5.62, 8.605, 16.753], [1.002, 7.249, 15.301], [7.738, 5.43, 17.377], [6.274, 7.151, 15.174], [2.955, 2.807, 13.867], [8.806, 3.844, 14.815], [9.185, 7.076, 15.833], [7.995, 8.303, 14.048], [2.711, 7.553, 12.836], [8.692, 0.523, 14.92], [9.79, 6.721, 18.411], [10.34, 8.575, 13.914], [5.199, 6.965, 18.405], [10.193, 3.821, 13.0], [9.719, 2.708, 16.653], [2.45, 4.128, 19.044]]}, "structure_after_r2SCAN": {"cell_angstrom": [10.5, 10.5, 30.0], "elements": "Si O Si O O O O Si Si Si O Si Si O O O O O Si O O O Si Si O O Si O O Si Si O Si O O O O O Si O O Si O O O O O Si Si O O O O Si Si O O O O O O Si Si O O O O Si O Si O O O Hf Hf O Hf Hf O Hf Hf O O O O O O O O O Hf Hf Hf O O O O O O O Hf Hf Hf Hf O O O O Hf O O O Hf O O Hf O O O O O Hf O O O O O Hf O O O O Hf O Hf Hf Hf Hf O O O O O Hf O La O Ac La La O O La O O La O O O O O La Ac O", "tags": "11111001000011011001110101010110000100111000010100101100000111001011101122211121121121111122211112121112121211111212221211212212111211111211122111111111111111111111", "positions_angstrom": [[6.341, 6.909, 9.796], [0.481, 0.154, 12.336], [2.331, 6.066, 12.188], [2.85, 9.508, 18.624], [7.323, 0.311, 10.193], [4.228, 0.771, 6.244], [3.615, 0.023, 8.599], [10.486, 6.895, 10.344], [8.544, 1.323, 6.36], [1.654, 8.799, 6.865], [7.317, 7.693, 6.342], [6.32, 3.353, 6.397], [8.082, 5.604, 11.581], [6.209, 2.583, 10.774], [10.498, 6.438, 8.786], [6.57, 5.995, 11.12], [8.965, 6.725, 10.795], [3.289, 8.769, 6.696], [4.272, 9.977, 7.214], [6.829, 8.392, 10.049], [8.626, 4.13, 11.364], [8.228, 5.982, 13.152], [1.027, 1.058, 6.076], [5.423, 2.997, 9.397], [3.034, 5.487, 8.261], [3.926, 2.471, 9.785], [7.544, 6.204, 6.984], [0.444, 8.407, 10.72], [8.376, 9.32, 8.225], [2.394, 2.552, 10.308], [5.866, 2.235, 12.349], [3.107, 3.1, 7.371], [0.102, 6.146, 7.206], [7.594, 2.522, 5.812], [7.888, 10.376, 5.945], [7.188, 1.567, 13.127], [9.104, 5.886, 6.677], [1.35, 9.315, 8.406], [7.405, 0.913, 14.63], [9.906, 0.167, 9.966], [0.889, 5.982, 11.356], [2.081, 4.222, 7.906], [1.308, 1.248, 7.681], [0.946, 4.78, 6.898], [2.177, 1.953, 5.298], [6.819, 1.988, 15.73], [8.712, 1.345, 8.005], [7.188, 9.488, 11.134], [7.343, 9.203, 6.945], [6.665, 4.953, 6.404], [4.598, 1.224, 12.595], [1.139, 9.95, 5.818], [6.238, 9.253, 12.374], [3.999, 5.642, 9.554], [8.544, 0.18, 9.129], [5.803, 9.532, 7.336], [6.145, 2.661, 7.875], [0.892, 7.412, 6.556], [7.179, 6.339, 8.563], [5.42, 3.552, 13.212], [1.562, 3.581, 9.325], [9.055, 6.751, 17.247], [2.012, 0.276, 8.793], [4.918, 3.121, 5.56], [3.355, 5.497, 11.038], [10.025, 1.533, 5.716], [1.872, 1.005, 10.196], [10.224, 9.749, 11.261], [5.205, 4.59, 9.328], [3.613, 2.255, 6.07], [4.753, 7.066, 9.484], [8.707, 9.332, 11.797], [2.792, 9.596, 22.708], [9.798, 7.925, 23.838], [1.059, 5.488, 22.23], [1.075, 6.204, 20.342], [9.852, 2.615, 21.727], [0.511, 0.029, 14.327], [9.808, 4.499, 22.735], [4.497, 5.128, 18.459], [6.271, 7.683, 19.984], [8.049, 6.68, 23.966], [6.09, 3.986, 19.105], [6.28, 9.52, 18.894], [6.296, 1.533, 23.412], [3.735, 8.679, 15.704], [4.482, 8.731, 20.418], [0.881, 8.786, 20.03], [2.738, 0.438, 14.615], [4.602, 0.782, 17.489], [4.539, 0.198, 23.245], [8.04, 0.197, 23.257], [6.296, 7.934, 23.832], [2.838, 1.322, 19.924], [4.552, 3.503, 21.319], [2.104, 2.949, 11.829], [0.77, 1.018, 21.351], [4.551, 9.12, 24.548], [6.192, 1.456, 19.586], [9.799, 1.529, 23.428], [1.183, 0.263, 19.32], [2.774, 10.296, 16.555], [4.495, 0.118, 19.531], [4.559, 5.492, 22.228], [4.537, 6.15, 20.334], [2.798, 1.533, 23.41], [8.082, 3.556, 21.079], [2.787, 7.026, 22.031], [8.14, 4.251, 19.013], [4.705, 0.962, 21.449], [7.949, 2.499, 18.022], [2.817, 6.551, 18.29], [2.811, 2.579, 21.573], [6.309, 4.506, 22.725], [8.135, 8.832, 20.524], [1.038, 0.195, 23.255], [6.289, 7.025, 22.026], [4.548, 6.678, 23.969], [6.606, 10.02, 14.891], [1.044, 9.115, 24.557], [10.121, 3.796, 19.052], [7.904, 0.117, 19.613], [8.038, 9.118, 24.557], [5.007, 3.974, 16.778], [2.808, 4.503, 22.727], [1.049, 6.674, 23.975], [8.132, 1.079, 21.389], [8.064, 5.49, 22.228], [1.064, 3.543, 21.289], [1.494, 1.112, 17.532], [2.012, 5.118, 13.495], [6.298, 9.598, 22.696], [5.953, 2.372, 17.561], [9.69, 0.406, 18.945], [1.276, 4.953, 18.555], [9.718, 7.604, 19.964], [6.248, 2.545, 21.576], [2.795, 7.928, 23.837], [8.344, 7.932, 18.123], [1.069, 9.428, 16.05], [8.072, 6.087, 20.226], [9.801, 7.022, 22.03], [9.792, 9.592, 22.711], [2.733, 7.674, 19.942], [1.126, 4.663, 16.651], [4.19, 9.427, 13.323], [0.816, 2.105, 14.422], [6.936, 4.708, 14.857], [5.869, 8.536, 16.655], [1.377, 7.164, 15.177], [8.232, 5.326, 17.306], [6.634, 7.094, 15.213], [3.134, 2.78, 13.848], [9.075, 3.728, 14.696], [9.538, 7.055, 15.762], [8.291, 8.192, 13.98], [2.792, 7.481, 12.834], [9.009, 0.501, 14.815], [10.36, 6.591, 18.248], [10.64, 8.548, 13.834], [5.725, 6.824, 18.272], [10.304, 3.672, 12.814], [10.107, 2.653, 16.527], [2.96, 4.029, 19.097]]}, "run_times": ["melt and quench of 2 cells with the learned potential PET-MAD, 64 runs (164 atoms): 1,995 to 6,386 s each on 4 vCPUs (AMD EPYC, Intel Xeon).", "r²SCAN relaxation, 128 runs (164 atoms): 280 to 3,078 s each on 16 vCPUs (AMD EPYC, Intel Xeon).", "HSE06 single point, 4 runs (164 atoms): 790 to 1,304 s each on 16 vCPUs (AMD EPYC, Intel Xeon)."]}